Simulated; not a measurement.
{"title": "The residual resistivity of Ru2Si (space group Pnma) with a long-range order of 0.74", "composition, at.%": {"Si": 33.3, "Ru": 66.7}, "the perfect crystal": "Ru2Si (space group Pnma), Pnma (62)", "series": ["The residual resistivity of Ru2Si (space group Pnma) as it loses its order", "The residual resistivity of silicides with a long-range order of about 0.75"], "method": "The Kubo–Greenwood formula, summed by our own script on the levels and velocities of plane-wave PAW DFT in VASP 6.6.1, in r²SCAN, PBEsol and LDA, all on structures that PBEsol relaxed at 400 eV on 2×2×2 k-points. Each method has one self-consistent run on each cell, on 8 other inequivalent k-points, at 400 eV, with a Gaussian smearing of 0.1 eV and the PBE PAW datasets Si and Ru. The runs have no spin, and no moments were tried. A periodic cell conducts perfectly by itself, so each one's conductivity, as a mean over directions, was summed with an added scattering rate η of 0.1 to 0.5 eV (a Lorentzian's half width), and fitted to 1/(ρ + aη) + cη. The result is the cells' mean ρ, and the extrapolation is our own. The atoms are at rest, so it leaves out phonons, as well as grain boundaries, surfaces, spin–orbit coupling and localisation beyond the cell.", "structures found by": "Three supercells of different shapes each had 64 Si and 128 Ru sites. In each, 11 random atoms of each element swapped places. The long-range order is 1 less the shares of each element's sites that hold the other, so that 0 is random. Each cell was shaken and relaxed on the learned potential PET-MAD, and PBEsol then relaxed its atoms and its cell. The disorder is frozen in, and wasn't annealed. We didn't calculate whether the crystal would hold so much, or would hold it in this form, so a real film may instead have other defects, clusters or a second phase.", "our tests": "We compared about 680 of our results with about 3 defects for each 100 sites, in PBEsol, with the dilute limit by another method and program, which they needn't match exactly. In hosts with ample carriers, about 530 defects with no spin gave a median of 0.99 times that limit, with four fifths between 0.78 and 1.22 times, and all between 0.3 and 2.5. Another 70 weak scatterers, whose limit is under 5 µΩ·cm, gave 0.8 to 2.3 times, and 34 that were run with spin 0.2 to 1.9. In semimetals and other hosts with few carriers, 46 gave 0.1 to 3.3 times. That leaves out the cases that we call unresolved and ten whose guests lay in another place, and no larger amount was compared. The functionals share these errors, so their spread is no bound on them.", "lab check": "This method narrowly passed its lab check on crystals. r²SCAN (or PBEsol, for three with moments) was off by a factor of 1.32 on average, where our limit for passing is 1.35, against the measured residual resistivities of 21 crystals with 2 to 26% of vacancies or solutes. It gave 0.6 to 1.3 times the measured value, but 3.5 times for one nitride whose perfect crystal is unstable. It put in the right order all ten pairs that differ only in amount, and whose measured values differ by over 20%. None had interstitials or exchanged atoms, and none was of NiAl, TiN, Ru, Mo, Rh or Ir.", "results": {"r²SCAN": {"the residual resistivity, in µΩ·cm": 185, "the same from each cell alone, µΩ·cm": [171, 177, 207], "the same from η of 0.2 to 0.6 eV, µΩ·cm": 182, "the same for the perfect crystal, which should give zero, µΩ·cm": 11.7, "states at the Fermi level, per eV and atom": 0.62, "the perfect crystal's states there": 0.72, "energy over the perfect crystal, eV per atom": 0.109}, "PBEsol": {"the residual resistivity, in µΩ·cm": 175, "the same from each cell alone, µΩ·cm": [162, 169, 195], "the same from η of 0.2 to 0.6 eV, µΩ·cm": 173, "the same for the perfect crystal, which should give zero, µΩ·cm": 13.6, "states at the Fermi level, per eV and atom": 0.68, "the perfect crystal's states there": 0.76, "energy over the perfect crystal, eV per atom": 0.104}, "LDA": {"the residual resistivity, in µΩ·cm": 173, "the same from each cell alone, µΩ·cm": [160, 167, 193], "the same from η of 0.2 to 0.6 eV, µΩ·cm": 171, "the same for the perfect crystal, which should give zero, µΩ·cm": 13.6, "states at the Fermi level, per eV and atom": 0.68, "the perfect crystal's states there": 0.76, "energy over the perfect crystal, eV per atom": 0.105}}, "the methods' range, as % of their mean": 7, "the relaxed cells, in PBEsol": {"density, g/cm³": 9.78, "the perfect crystal's density, g/cm³": 9.91, "swelling over the perfect crystal with as many sites, % by volume (unsure by 0.5 points or more)": 1.3, "the largest principal strain of any cell against the perfect crystal, at equal volumes, % (unsure by up to 2 points)": 1.8, "rms move of the atoms from their sites, Å": 0.23, "shortest and typical distance from an atom of the first element to the nearest of the second, Å": {"Si–Si": [2.42, 2.74], "Si–Ru": [2.29, 2.4], "Ru–Ru": [2.39, 2.6]}}, "the first cell": {"vectors, Å": [[-10.373, -4.027, -7.509], [-10.426, 4.008, 7.594], [0.041, 11.948, -7.495]], "atoms, Å": [["Si", -11.29, 12.95, -4.41], ["Si", -4.09, -1.0, -3.18], ["Si", -1.51, 11.12, -8.25], ["Si", -15.47, 2.93, 1.8], ["Si", -4.4, 10.66, -8.26], ["Si", -11.46, 5.03, 3.2], ["Si", -4.17, 2.9, -2.95], ["Si", -14.18, 5.03, 0.67], ["Si", -5.01, 3.09, -5.63], ["Si", -11.08, 5.02, 0.57], ["Si", -14.48, 10.96, -2.94], ["Si", -13.84, 8.95, -6.74], ["Si", -11.98, 10.98, -0.63], ["Si", -6.72, 0.94, -4.79], ["Si", -9.97, 3.08, -5.52], ["Si", -6.22, 12.87, -4.23], ["Si", -9.3, 2.99, 4.66], ["Si", -17.05, 10.87, -8.2], ["Si", -9.45, 7.03, -2.93], ["Si", -8.69, 5.04, -6.89], ["Si", -6.95, 7.02, -0.71], ["Si", -9.38, 7.0, 4.7], ["Si", -8.54, 5.02, 0.86], ["Si", -17.21, 3.01, -0.67], ["Si", -6.24, 8.92, -4.5], ["Si", -9.33, 10.91, -2.88], ["Si", -8.83, 9.02, -6.68], ["Si", -6.95, 10.96, -0.61], ["Si", -16.64, 4.93, -4.49], ["Si", -9.36, 2.96, -10.47], ["Si", -8.9, 8.96, 0.91], ["Si", -6.78, 2.96, -8.3], ["Si", -16.71, 8.93, -4.47], ["Si", -9.3, 6.9, -10.42], ["Si", -19.09, 8.86, -6.76], ["Si", -6.69, 7.06, -8.34], ["Si", -10.0, 6.81, -13.07], ["Si", -11.57, 8.87, -11.81], ["Si", -14.66, -1.01, -2.95], ["Si", -11.97, 11.06, -8.04], ["Si", -12.91, -1.47, -5.96], ["Si", -12.1, -0.71, -3.18], ["Si", -11.44, 9.0, 3.08], ["Si", -4.25, 6.82, -3.2], ["Si", -13.97, 9.02, 0.79], ["Si", -11.88, 3.04, -8.34], ["Si", -4.42, 6.9, -0.58], ["Si", -11.33, 1.21, -4.42], ["Si", -14.71, 2.97, -3.03], ["Si", -13.97, 0.97, -6.56], ["Si", -12.06, 2.99, -0.64], ["Si", -11.51, 4.87, -11.89], ["Si", -4.27, 10.83, -2.79], ["Si", -3.35, 8.89, -6.72], ["Si", -11.79, 6.94, -8.29], ["Si", -4.67, 10.93, -5.71], ["Si", -14.85, 6.81, -7.71], ["Si", -14.56, 6.97, -2.86], ["Si", -13.81, 4.83, -6.57], ["Si", -12.02, 7.07, -0.74], ["Si", -16.86, 12.91, -4.41], ["Si", -9.25, -1.09, -2.94], ["Si", -18.98, 0.9, 0.75], ["Si", -6.96, 11.11, -8.07], ["Ru", -14.04, 1.06, 1.02], ["Ru", -10.44, 12.91, -1.99], ["Ru", -12.77, 3.41, 1.7], ["Ru", -13.02, 13.08, -1.42], ["Ru", -13.69, 12.98, -4.11], ["Ru", -11.97, 2.96, 4.34], ["Ru", -11.31, 1.12, 0.61], ["Ru", -1.58, 2.9, -0.76], ["Ru", -10.62, 5.08, 5.6], ["Ru", -12.86, 6.65, 1.67], ["Ru", -2.85, 0.99, -2.25], ["Ru", -4.42, 0.96, -4.53], ["Ru", -1.66, 3.05, -3.27], ["Ru", -4.25, 2.96, -0.41], ["Ru", -11.39, 8.96, -4.6], ["Ru", -15.38, 11.14, -5.3], ["Ru", -10.54, 8.95, -2.05], ["Ru", -12.76, 10.82, -5.71], ["Ru", -13.13, 9.03, -1.55], ["Ru", -13.89, 8.94, -4.21], ["Ru", -12.01, 10.98, -3.18], ["Ru", -11.34, 8.94, -7.15], ["Ru", -4.26, 7.02, -8.05], ["Ru", -9.46, 3.02, -2.79], ["Ru", -8.94, 0.88, -6.63], ["Ru", -6.72, 2.9, -0.74], ["Ru", -5.43, 0.82, -1.67], ["Ru", -7.6, 3.12, -5.89], ["Ru", -8.14, 1.09, -1.62], ["Ru", -8.91, 0.98, -4.12], ["Ru", -6.84, 2.78, -3.28], ["Ru", -16.51, 5.01, 0.57], ["Ru", -9.49, 3.15, -0.29], ["Ru", -8.8, 1.05, 0.93], ["Ru", -10.13, 2.91, 2.27], ["Ru", -15.57, 8.8, -9.53], ["Ru", -7.49, 3.11, 1.81], ["Ru", -7.82, 12.96, -1.47], ["Ru", -8.59, 12.93, -4.05], ["Ru", -6.79, 2.99, 4.32], ["Ru", -5.86, 1.05, 0.93], ["Ru", -9.5, 14.93, -0.41], ["Ru", -6.26, 4.93, -4.66], ["Ru", -10.17, 6.96, -5.41], ["Ru", -5.4, 4.77, -2.17], ["Ru", -7.6, 6.9, -5.84], ["Ru", -7.98, 4.92, -1.65], ["Ru", -8.72, 5.04, -4.18], ["Ru", -6.97, 6.9, -3.27], ["Ru", -6.08, 5.07, -7.16], ["Ru", -9.49, 6.92, -0.32], ["Ru", -16.6, 1.06, -4.53], ["Ru", -10.27, 6.97, 2.26], ["Ru", -15.73, 1.0, -2.09], ["Ru", -7.54, 6.98, 1.78], ["Ru", -18.31, 0.94, -1.56], ["Ru", -8.73, 5.0, 3.38], ["Ru", -17.3, 3.03, -3.18], ["Ru", -6.06, 5.08, 0.41], ["Ru", -9.4, -1.15, -7.9], ["Ru", -10.1, 11.1, -5.32], ["Ru", -5.37, 8.64, -2.06], ["Ru", -7.52, 10.93, -5.71], ["Ru", -7.95, 8.95, -1.5], ["Ru", -8.68, 8.96, -4.19], ["Ru", -6.86, 10.81, -3.1], ["Ru", -5.84, 9.13, -7.02], ["Ru", -9.53, 10.91, -0.36], ["Ru", -10.32, 10.95, 2.28], ["Ru", -15.73, 5.01, -2.11], ["Ru", -18.07, 6.93, -5.77], ["Ru", -18.37, 4.97, -1.51], ["Ru", -19.12, 4.94, -4.09], ["Ru", -17.37, 6.95, -3.19], ["Ru", -16.4, 5.03, -6.96], ["Ru", -9.49, 2.98, -7.96], ["Ru", -15.71, 9.01, -2.16], ["Ru", -17.99, 10.83, -5.87], ["Ru", -7.9, 4.96, -9.2], ["Ru", -19.22, 9.0, -4.23], ["Ru", -6.93, 6.91, -10.85], ["Ru", -16.27, 8.86, -6.88], ["Ru", -9.38, 7.05, -7.97], ["Ru", -3.35, 0.57, 0.22], ["Ru", -4.86, 3.14, 2.19], ["Ru", -10.43, 8.87, -9.67], ["Ru", -12.98, 9.39, -9.5], ["Ru", -3.69, 12.77, -4.48], ["Ru", -10.98, -3.1, -6.69], ["Ru", -14.61, 10.92, -7.84], ["Ru", -5.06, 7.0, -5.47], ["Ru", -10.6, 0.88, -9.55], ["Ru", -2.46, 6.92, -5.87], ["Ru", -2.86, 5.13, -1.45], ["Ru", -3.53, 4.82, -4.32], ["Ru", -1.82, 6.92, -3.22], ["Ru", -11.34, 8.91, 0.59], ["Ru", -15.18, 2.99, -5.63], ["Ru", -10.67, 0.88, -2.05], ["Ru", -12.48, 3.0, -5.57], ["Ru", -13.19, 1.01, -1.44], ["Ru", -13.77, 1.04, -4.1], ["Ru", -12.15, 3.02, -3.02], ["Ru", -11.36, 1.07, -7.0], ["Ru", -14.71, 3.02, -0.49], ["Ru", -10.56, 4.96, -9.66], ["Ru", -2.1, 10.81, -5.69], ["Ru", -13.23, 5.0, -8.97], ["Ru", -3.63, 9.01, -4.22], ["Ru", -12.3, 6.94, -10.62], ["Ru", -11.18, 12.93, 0.62], ["Ru", -11.35, 4.96, -4.51], ["Ru", -15.45, 6.9, -5.16], ["Ru", -10.58, 5.11, -2.0], ["Ru", -12.81, 6.95, -5.77], ["Ru", -13.12, 5.08, -1.46], ["Ru", -13.81, 4.93, -4.11], ["Ru", -12.13, 7.0, -3.25], ["Ru", -11.22, 4.99, -7.04], ["Ru", -14.77, 7.08, -0.39], ["Ru", -10.58, -0.9, -5.25], ["Ru", -5.21, 8.94, -9.8], ["Ru", -7.49, -1.18, -5.8], ["Ru", -7.8, 9.06, -9.1], ["Ru", -8.9, 8.8, -11.93], ["Ru", -6.81, -0.93, -3.22], ["Ru", -16.47, 0.91, 0.46], ["Ru", -9.49, 10.96, -7.93]]}, "run_times": ["relaxations with the learned potential PET-MAD, and not DFT, 4 runs (192 atoms): 39 to 62 s each on 4 vCPUs (AMD EPYC, Intel Xeon).", "PBEsol relaxation, in VASP, 8 runs (192 atoms): 1,433 to 6,043 s each on 32 vCPUs (AMD EPYC, Intel Xeon).", "r²SCAN single point with optical matrix elements, in VASP, 6 runs (192 atoms): 1,687 to 4,430 s each on 32 vCPUs (AMD EPYC, Intel Xeon).", "PBEsol single point with optical matrix elements, in VASP, 6 runs (192 atoms): 907 to 2,164 s each on 32 vCPUs (AMD EPYC, Intel Xeon).", "LDA single point with optical matrix elements, in VASP, 6 runs (192 atoms): 1,113 to 2,467 s each on 32 vCPUs (AMD EPYC, Intel Xeon)."]}